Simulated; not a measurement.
{"formula": "Sr4HfO6", "space_group": "R-3c", "property": "surface energy and band edges", "of": {"face": "(0 2 -2 1)", "terminations": ["half a plane of Sr2O2, with O at 0.41 Å, O at 0.70 Å, Sr at 0.90 Å, Hf at 1.04 Å, Sr at 1.19 Å, O at 1.39 Å, O at 1.68 Å and Sr2O2 at 2.06 Å beneath it as cut", "half a plane of Sr2O2, with O at 0.41 Å, O at 0.70 Å, Sr at 0.90 Å, Hf at 1.04 Å, Sr at 1.19 Å, O at 1.39 Å, O at 1.68 Å and Sr2O2 at 2.06 Å beneath it as cut"]}, "method": {"name": "r²SCAN on a slab", "program": "dft"}, "notes": ["The cut leaves half of one plane on each side, and a face that ends in a whole plane can have very different values.", "The cut breaks 24.7 Sr–O (2.48 to 2.90 Å) and 2.4 Hf–O (2.10 Å) bonds per nm², for the two new faces together.", "The slab's two sides end in the same planes, but their atoms may lie differently, so its energy and stress are their means, and any pair of numbers has one for each.", "The slab is bare and stoichiometric. A learned potential (PET-OMat) chose its cut.", "The values leave out spin–orbit coupling.", "The remaining notes are on the crystal's structure and ground state.", "The gap in r²SCAN is typically 20 to 30% too narrow, by our tests."], "caution": "Some of these results are doubtful; see the notes after them.", "values": {"mean_surface_energy_J_per_m2": null, "ionisation_energy_eV": null, "electron_affinity_eV": null}, "structure": {"cell": {"a": 9.924, "c": 12.12}, "sites": [["Sr", "6a", 0, 0, 0.25], ["Sr", "18e", 0.3572, 0, 0.25], ["Hf", "6b", 0, 0, 0], ["O", "36f", 0.0271, 0.1838, 0.3984]], "relaxed_in": "r²SCAN", "starting_structure": "a calculated one from the Alexandria database", "slab": {"atoms": 110, "thickness_A": 20.3, "surface_cell": {"a": 9.91, "b": 9.91, "gamma": 119.9}}}, "ground_state": {"method": "r²SCAN", "program": "dft", "energy_above_hull_meV_per_atom": 66, "magnetic_order": "none"}, "notes_on_the_results": {"notes": ["As cut, the slab has an electric field inside, from a polar cut or from charge that passes between its sides, and it wasn't relaxed. Another termination of this face needn't have one. Such a field tilts a slab's levels, and makes its energy depend on its thickness. So its figures are unreliable, and none is given as a value."], "on_the_method": {"known_error": "None applies, since it gives no value."}}, "run_times": {"this_property": ["The learned potential PET-OMat, first guess at the structure, which DFT may not use (22 atoms): 11 s on 4 vCPUs (AMD EPYC).", "The learned potential PET-OMat, screening and relaxations of candidate slabs, 3 runs (at most 128 atoms): from 67 s (1 face) to 4.1 min (12 faces) on 16 vCPUs, summing to 8.2 min.", "r²SCAN relaxation in a fixed cell (66 atoms, 6 k-points, cell with vacuum, 6 steps): 2.4 min on 4 vCPUs (AMD EPYC).", "r²SCAN single point (66 atoms, 9 k-points, cell with vacuum): 24 s on 16 vCPUs (AMD EPYC).", "r²SCAN single point, 2 runs (22 atoms): 10 s (36 k-points) and 40 s (45 k-points) on 4 vCPUs (Intel Xeon).", "r²SCAN relaxation in a fixed cell, 5 runs (cell with vacuum): from 36 s (44 atoms, 9 k-points, 5 steps) to 1.8 min (110 atoms, 4 k-points, 9 steps) on 16 vCPUs (Intel Xeon), summing to 6.6 min.", "r²SCAN single point, 10 runs (cell with vacuum): from 21 s (66 atoms, 4 k-points) to 2.6 min (110 atoms, 9 k-points) on 16 vCPUs, summing to 12 min.", "r²SCAN single point, 2 runs: 18 s (22 atoms, 54 k-points) and 49 s (44 atoms, 4 k-points, cell with vacuum) on 4 vCPUs (Intel Xeon).", "r²SCAN single point with band energies, 3 runs (9 k-points, cell with vacuum): from 94 s (66 atoms, bands at 20 k-points) to 4.2 min (110 atoms, bands at 14 k-points) on 16 vCPUs (Intel Xeon), summing to 8.3 min.", "r²SCAN single point with band energies (22 atoms, 3×3×3 k-mesh, bands at 1 k-point): 11 s on 4 vCPUs (Intel Xeon).", "HSE06 single point with band energies (22 atoms, 3×3×3 k-mesh, bands at 6 k-points): 47 s on 16 vCPUs (Intel Xeon).", "HSE06 single point, 3 runs (4 k-points, cell with vacuum): from 62 s (44 atoms) to 3.3 min (66 atoms) on 16 vCPUs (Intel Xeon), summing to 6.6 min.", "Together these used 12 vCPU-hours.", "These runs were for 4 cuts of its faces together."]}}